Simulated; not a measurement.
{"formula": "CaGa2S4", "space_group": "Fddd", "property": "spin–orbit splittings at the band edges", "method": {"name": "r²SCAN with spin–orbit coupling", "program": "dft", "known_error": "In our tests on 11 semiconductors with no atom heavier than tellurium, r²SCAN's split-off energies were typically 5% under the measured ones (in Carrier and Wei, arXiv:cond-mat/0403409), while its gaps are usually too narrow, and its spin splittings have had only one test against measurement (Sakano et al., arXiv:1205.3005)."}, "notes": ["The bands, and so the gap, were made self-consistent with spin–orbit coupling, with no atom moved.", "The crystal has an inversion, which with time reversal keeps every level twofold, so no band's spins are split.", "Coordinates of k are in the reciprocal axes of the conventional cell.", "The remaining notes are on the crystal's structure and ground state.", "The gap in r²SCAN is typically 20 to 30% too narrow, by our tests."], "structure": {"origin_choice": 2, "cell": {"a": 12.15, "b": 20.129, "c": 20.23}, "sites": [["Ca", "8a", 0.125, 0.125, 0.125], ["Ca", "8b", 0.125, 0.125, 0.625], ["Ca", "16g", 0.125, 0.125, 0.3728], ["Ga", "32h", 0.0861, 0.3043, 0.2498], ["Ga", "32h", 0.1243, 0.2617, 0.7507], ["S", "32h", 0.0008, 0.3439, 0.4986], ["S", "32h", 0.0015, 0.2502, 0.6653], ["S", "32h", 0.0014, 0.0002, 0.9147], ["S", "32h", 0.0158, 0.0814, 0.7512]], "relaxed_in": "r²SCAN", "starting_structure": "a calculated one from the Materials Project"}, "values": {"r²SCAN_gap_without_the_coupling_eV": 3.22, "r²SCAN_gap_with_the_coupling_eV": 3.21, "valence_top_at": "near k = (0, 0.83, 0)", "conduction_bottom_at": "near k = (0, 0.42, 0)", "valence_spin_splitting_meV": 0, "valence_spin_splitting_coefficient_α_eV_Å": 0, "conduction_spin_splitting_meV": 0, "conduction_spin_splitting_coefficient_α_eV_Å": 0}, "measured": ["Measured: band gap 4.2 eV (orthorhombic)."], "ground_state": {"method": "r²SCAN", "program": "dft", "energy_above_hull_meV_per_atom": 0, "magnetic_order": "none"}, "notes_on_the_results": {"notes": ["Without the coupling, neither edge is a threefold level that lies clear of the other bands, so no split-off energy is given."]}, "run_times": {"this_property": ["r²SCAN+SOC single point with band energies (56 atoms, 2×2×2 k-mesh, with a search for the band edges over many further k-points): 2.2 min on 16 vCPUs (AMD EPYC)."]}}